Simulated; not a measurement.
{"formula": "Au3Ge2Sb2", "space_group": "P-1", "property": "plasma frequency and Fermi velocity", "method": {"name": "r²SCAN", "program": "The DFT code and BoltzTraP2 26.3.1", "known_error": "In our tests on 28 metals, its plasma frequencies missed the measured ones by 13% in the median and were mostly too high, most of all in the magnets Fe and FeSn, at 1.7 and 2.6 times the measured."}, "notes": ["BoltzTraP2 interpolated the bands from 12630 irreducible k-points. The sums over the Fermi surface are at 300 K, without spin–orbit coupling. The plasma frequency is Drude's, unscreened. All electrons are taken to have one mean free path λ, which isn't calculated. Correlations that make electrons heavier are left out.", "The remaining notes are on the crystal's structure and ground state.", "The crystal's structure is within 0.1 Å of space group C2/m."], "values": {"plasma_frequency_eV": 7.33, "rms_fermi_velocity_1e5_m_per_s": 10.6, "resistivity_times_mean_free_path_1e-16_ohm_m2": 10.4, "lowest_plasma_frequency_eV": 5.9, "highest_plasma_frequency_eV": 8.01, "resistivity_times_mean_free_path_along_best_axis_1e-16_ohm_m2": 8.68, "resistivity_times_mean_free_path_along_worst_axis_1e-16_ohm_m2": 15.4}, "structure": {"cell": {"a": 4.062, "b": 6.514, "c": 6.38, "alpha": 79.2, "beta": 71.83, "gamma": 72.04}, "sites": [["Au", "1a", 0, 0, 0], ["Au", "2i", 0.1328, 0.4678, 0.2682], ["Ge", "2i", 0.4136, 0.284, 0.8864], ["Sb", "2i", 0.285, 0.8304, 0.5986]], "relaxed_in": "r²SCAN", "starting_structure": "a calculated one from the Alexandria database"}, "ground_state": {"method": "r²SCAN", "program": "dft", "energy_above_hull_meV_per_atom": 123, "magnetic_order": "none"}, "notes_on_the_results": {"notes": ["The plasma frequency is 8.01 eV at 16° from a, 7.88 at 23° from [1−10] and 5.90 at 24° from the normal to the ab plane, with a root mean square of 7.33. On their own k-mesh, these sums have 0.39 states per eV and atom at the Fermi level.", "The resistivity times λ is 8.68 × 10⁻¹⁶ Ω m² at 4° from a, 9.21 at 18° from the normal to the ac plane and 15.4 at 23° from the normal to the ab plane, with a harmonic mean of 10.4."]}, "run_times": {"this_property": ["r²SCAN single point with band energies, 21 runs (7 atoms, 360 k-points): from 22 s (bands at 271 k-points) to 49 s (bands at 1,403 k-points) on 16 vCPUs (Intel Xeon), summing to 11 min.", "BoltzTraP2, band interpolation and Boltzmann transport, 3 runs (7 atoms): from 14 s (7 bands, 722 irreducible k-points) to 26 s (7 bands, 2,054 irreducible k-points) on 4 vCPUs (AMD EPYC), summing to 55 s.", "BoltzTraP2, band interpolation and Boltzmann transport, 2 runs (7 atoms, 7 bands): 75 s (5,986 irreducible k-points) and 6.3 min (12,630 irreducible k-points) on 32 vCPUs (AMD EPYC).", "Together these used 7.1 vCPU-hours."]}}